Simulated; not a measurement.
{"formula": "Ga2SnO4", "space_group": "Ama2", "property": "Pockels effect", "method": {"name": "r²SCAN perturbation theory for χ⁽²⁾, the Raman tensors, the Born charges and the vibrations at Γ, in a clamped cell at 0 K and at low optical frequency", "program": "The DFT code, with our own scripts for combining those by Veithen, Gonze and Ghosez's formula", "known_error": "In our tests on ten bulk crystals with gaps over 1.5 eV in r²SCAN, a main entry was typically 16% from the measured one and 0.6 to 1.3 times it, but three or four times off against films of AlN and GaN, and other entries were rougher."}, "notes": ["r is in Voigt's notation, with x, y and z along a, b and c. Symmetry gives the entries that aren't listed, and all change sign in the inverted crystal.", "Each largest value is over all polarisations of the light and directions of the field. The field's sense, which isn't given, is the one that makes r positive, and its parts' signs follow that.", "A field E changes the refractive index n by −n³rE/2.", "Where a cation has a lone pair, as Pb, Bi and Sn can, r²SCAN can greatly overstate the polar distortion, as it did in PbTiO₃ and Sn₂P₂S₆.", "The values leave out spin–orbit coupling.", "The remaining notes are on the crystal's structure and ground state.", "The gap in r²SCAN is typically 20 to 30% too narrow, by our tests."], "values": {"largest_r_pm_per_V": 7.95, "largest_n3r_pm_per_V": 63.9, "largest_n3r_over_the_permittivity_along_the_field_pm_per_V": 3.52, "of_the_largest_r": {"light_polarised": "at θ = 45° from z and φ = 0° from x", "field": "at θ = 74° from z and φ = 0° from x", "electrons_part_pm_per_V": 0.68, "ions_part_pm_per_V": 7.27, "clamped_permittivity_along_the_field": 23.5, "vibrations_that_give_most": [{"frequency_cm-1": 93, "part_pm_per_V": 5.22, "kinetic_energy": "55% on O, 30% on Sn and 15% on Ga"}, {"frequency_cm-1": 47, "part_pm_per_V": 1.32, "kinetic_energy": "55% on Ga, 24% on O and 21% on Sn"}]}, "of_the_largest_n3r_over_the_permittivity": {"light_polarised": "at θ = 43° from z and φ = 1° from x", "field": "at θ = 28° from z and φ = 1° from x", "refractive_index": 2.004, "r_pm_per_V": 5.6, "electrons_part_pm_per_V": 1.0, "ions_part_pm_per_V": 4.6, "clamped_permittivity_along_the_field": 12.8, "vibrations_that_give_most": [{"frequency_cm-1": 93, "part_pm_per_V": 2.59, "kinetic_energy": "55% on O, 30% on Sn and 15% on Ga"}, {"frequency_cm-1": 47, "part_pm_per_V": 0.65, "kinetic_energy": "55% on Ga, 24% on O and 21% on Sn"}]}, "r_pm_per_V": {"r51": 7.63, "r42": 2.62, "r33": 2.3, "r13": 2.16, "r23": 1.72}, "electrons_parts_pm_per_V": {"r51": 0.46, "r42": 0.15, "r33": 1.27, "r13": 0.47, "r23": 0.16}, "ions_parts_pm_per_V": {"r51": 7.18, "r42": 2.48, "r33": 1.03, "r13": 1.69, "r23": 1.56}, "refractive_indices_for_light_polarised": {"along a": 1.987, "along b": 1.938, "along c": 2.019}}, "structure": {"cell": {"a": 8.456, "b": 9.568, "c": 5.162}, "sites": [["Ga", "8c", 0.0514, 0.1704, 0], ["Sn", "4b", 0.25, 0.0469, 0.4752], ["O", "4a", 0, 0, 0.1324], ["O", "4b", 0.25, 0.1855, 0.158], ["O", "8c", 0.07, 0.1895, 0.647]], "relaxed_in": "r²SCAN", "starting_structure": "a calculated one, made by putting other elements into a structure from the Materials Project or the Crystallography Open Database and relaxing it with the learned potential PET-OMat"}, "ground_state": {"method": "r²SCAN", "program": "dft", "energy_above_hull_meV_per_atom": 69, "magnetic_order": "none"}, "notes_on_the_results": {"notes": ["The electrons' response keeps r²SCAN's own gap, which is about 3.5 eV on its k-mesh, though a mesh can miss the band edges. The cell is clamped, as above its acoustic resonances, so the part that a piezoelectric strain adds is left out.", "The product n³r is largest for about the same light and field as r."]}, "run_times": {"this_property": ["r²SCAN DFPT Raman tensors and χ⁽²⁾ with their ground state (14 atoms, 18 k-points, 75-point k-mesh for the density and further k-points of its own for the field's response): 53 s on 16 vCPUs (AMD EPYC).", "r²SCAN DFPT Γ-point phonons, permittivity and Born charges with their ground state (14 atoms, 48 k-points, further k-points of its own for the field's response): 34 s on 16 vCPUs (AMD EPYC).", "Together these used 23 vCPU-minutes."]}}